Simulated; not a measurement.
{"formula": "V2SiO5", "space_group": "Fddd", "property": "band gap", "method": {"name": "HSE06, without phonons or spin–orbit coupling", "program": "dft", "known_error": "In our tests on seven magnetic oxides of Ti or V, HSE06's gap was 0.9 to 2.2 eV wider than the measured one."}, "notes": ["Excitations within a partly filled d shell can absorb light far below this gap.", "Coordinates of k are in the reciprocal axes of the conventional cell.", "The remaining notes are on the crystal's structure and ground state.", "r²SCAN+U can choose the wrong magnetic order, or give one to a crystal that really has none.", "With a U, an order of the d orbitals can distort a crystal far more than it really does."], "values": {"band_gap_eV": 3.0, "gap_type": "indirect", "valence_top_at": "zone-boundary point k = (0, 1, 0)", "conduction_bottom_at": "Γ", "least_direct_gap_eV": 3.09, "least_direct_gap_at": "zone-boundary point k = (0, 1, 0)", "sizes_of_the_largest_moments_within_atomic_spheres_μB": {"V": 1.5}}, "structure": {"origin_choice": 2, "cell": {"a": 7.503, "b": 7.689, "c": 12.448}, "sites": [["V", "16c", 0, 0, 0], ["Si", "8b", 0.125, 0.125, 0.625], ["O", "8a", 0.125, 0.125, 0.125], ["O", "32h", 0.003, 0.0004, 0.3042]], "relaxed_in": "r²SCAN+U (U = 1 eV on V)", "starting_structure": "a calculated one from the Alexandria database"}, "ground_state": {"method": "r²SCAN+U", "program": "dft", "energy_above_hull_meV_per_atom": 0, "band_gap_eV": 1.42, "magnetic_order": "antiferromagnetic"}, "notes_on_the_results": {"notes": ["The remaining notes are on the crystal's structure and ground state.", "The crystal's relaxation began in space group I4_1/amd with 16 atoms in the primitive cell, and didn't keep that symmetry."]}, "run_times": {"this_property": ["HSE06 single point with band energies (16 atoms, 45 k-points, bands at 1 k-point, spin-polarised): 2.0 min on 16 vCPUs (Intel Xeon)."]}}